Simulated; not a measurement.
{"formula": "CaSnTeO6", "space_group": "P-31c", "property": "orbital make-up of the electronic states", "method": {"name": "r²SCAN, with Löwdin's projections of the states", "program": "our DFT code", "known_error": "In our tests on 61 crystals, our DFT code and VASP agreed within 0.05 eV on a centre and 1 point on a share nine times in ten, but another choice of orbitals often changes a share by 10 to 60% of itself, and typically moves a centre by 0.1 eV, or by 0.3 for an early metal's d and 0.7 for a metal's p."}, "notes": ["Our DFT code projects the states on free atoms' orbitals, made orthogonal by Löwdin's method, and our own script averages over energy, so counts and shares are approximate.", "A shell's centre is the mean energy of the middle 80% of its filled states, over all its element's atoms, and its marks are the means around their 10% and 90% points. Its count includes its share of the bonds, so a formally empty shell has one too.", "What a shell has below the lowest energy that is counted, as in the 2s bands of N, O and F, is left out, so its count can be short.", "Energies are from the valence-band top, and states are counted down to −12 eV, or −17 for Sn 5s and Te 5s. A shell may have gaps between its marks, so its centre is a mean and needn't be a level. Weight in a distant band can pull a mark far out, and the centre too.", "The shares of the highest filled and the lowest empty state are means over any states that are degenerate with them. Those within 0.3 eV can differ, since a flatter band nearby can outweigh that state.", "The empty d shell of Ca is projected on for the shares, and not for the counts.", "The d shell of Ca is wide enough to take in part of the neighbours' states, so its weight in the filled states can be too high.", "These states are calculated without spin–orbit coupling, which would split Sn 5p and Te 5p.", "The remaining notes are on the crystal's structure and ground state.", "The gap in r²SCAN is typically 20 to 30% too narrow, by our tests."], "caution": "Some of these results are doubtful; see the notes after them.", "structure": {"cell": {"a": 5.285, "c": 9.99}, "sites": [["Ca", "2b", 0, 0, 0], ["Sn", "2c", "1/3", "2/3", 0.25], ["Te", "2d", "2/3", "1/3", 0.25], ["O", "12i", 0.0191, 0.3767, 0.6413]], "relaxed_in": "r²SCAN", "starting_structure": "a calculated one from the Alexandria database"}, "values": {"filled_shells": {"Sn 5s": {"electrons_per_atom": 0.7, "centre_eV": -5.94, "lower_mark_eV": -8.7, "upper_mark_eV": -5.3}, "Sn 5p": {"electrons_per_atom": 0.9, "centre_eV": -3.48, "lower_mark_eV": -5.2, "upper_mark_eV": -1.9}, "Te 5s": {"electrons_per_atom": 0.7, "centre_eV": -8.95, "lower_mark_eV": -9.3, "upper_mark_eV": -8.4}, "Te 5p": {"electrons_per_atom": 1.2, "centre_eV": -4.81, "lower_mark_eV": -5.2, "upper_mark_eV": -3.7}, "O 2p": {"electrons_per_atom": 5.1, "centre_eV": -1.97, "lower_mark_eV": -5.2, "upper_mark_eV": -0.3}}, "shares_within_0.3_eV_of_the_valence_band_top_percent": {"O 2p": 97, "Ca 3d": 1, "the rest": 2}, "shares_within_0.3_eV_of_the_conduction_band_bottom_percent": {"O 2p": 28, "Te 5s": 17, "Sn 5s": 14, "the rest": 40}, "shares_of_the_highest_filled_state_percent": {"O 2p": 98, "Ca 3d": 1, "the rest": 1}, "shares_of_the_lowest_empty_state_percent": {"O 2p": 25, "Te 5s": 16, "Sn 5s": 14, "the rest": 45}}, "ground_state": {"method": "r²SCAN", "program": "our DFT code", "energy_above_hull_meV_per_atom": 0, "magnetic_order": "none"}, "notes_on_the_results": {"notes": ["The rest of the states lies in shells that aren't named, such as most elements' outer s, or in no orbital, as between the atoms. At the conduction-band bottom it is so large that the named shells are a poor description. Most metals' empty p shells aren't projected on, so their neighbours' counts and shares take in part of that weight."]}, "run_times": {"this_property": ["Our DFT code, r²SCAN single point with density of states, 2 runs (18 atoms, 108 k-points, 864-point k-mesh for the density of states): 16 to 17 s each on 16 vCPUs (AMD EPYC).", "Of these, the runs added for the analysis of the shells (methods run: r²SCAN) used 4.3 vCPU-minutes.", "Of these, the runs added for the analysis of the band edges (methods run: r²SCAN) used 4.5 vCPU-minutes.", "A calculation may also rest on runs that weren't added for it."]}}